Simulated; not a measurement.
{"formula": "K5V3F14", "space_group": "Cccm", "property": "altermagnetism and spin splitting", "method": {"name": "r²SCAN+U (U = 1 eV on V)", "program": "dft", "known_error": "Its classing of a given order agreed with a second analysis for all 137 antiferromagnets in our tests, and r²SCAN overstated the largest splitting by 40% in the one metal that we set against photoemission (Yang et al., arXiv:2405.12575)."}, "notes": ["These values belong to the calculated collinear order, which may well not be the real one, and another order would have others.", "In the calculated order, spins are opposed in all of the V1–V3 pairs at 3.79 Å and in none of the V2–V3 pairs at 3.79 Å. An element's sites are numbered as they come in the structure. The real crystal's pattern can be another.", "The remaining notes are on the crystal's structure and ground state.", "The crystal's structure is within 0.1 Å of space group P4/mnc.", "In our tests on five chlorides and bromides, the gap in r²SCAN with a U was up to 1.5 eV too narrow. We have tested no fluoride, whose gap may be several eV too narrow.", "r²SCAN+U can choose the wrong magnetic order, or give one to a crystal that really has none.", "With a U, an order of the d orbitals can distort a crystal far more than it really does."], "caution": "Some of these results are doubtful; see the notes after them.", "values": {"is_altermagnet": true, "largest_spin_moment_within_a_sphere_μB": 1.55, "wave_type": "d", "mean_splitting_in_the_top_1_eV_of_filled_states_eV": 0.02, "mean_splitting_in_the_bottom_1_eV_of_empty_states_eV": 0.009, "largest_splitting_in_those_filled_states_eV": 0.117, "is_clearly_below_other_sorts_of_order": false, "best_other_order_less_best_altermagnet_meV_per_magnetic_atom": 0.0}, "measured": ["Measured on K5V3F14 (chiolite type, P4/mnc): ordered moment 1.5 μB (single crystal, for V, 4.2 K, V(2) site, approximate, neutron diffraction).", "Measured on K5V3F14 (chiolite type, P4/mnc): ordered moment 0.8 μB (single crystal, for V, 4.2 K, V(1) site, approximate, antiparallel to V(2), neutron diffraction)."], "structure": {"cell": {"a": 10.7, "b": 10.734, "c": 11.714}, "sites": [["K", "4e", 0.25, 0.25, 0], ["K", "8g", 0.2117, 0, 0.25], ["K", "8h", 0, 0.2869, 0.25], ["V", "4c", 0, 0, 0], ["V", "4d", 0, 0.5, 0], ["V", "4f", 0.25, 0.75, 0], ["F", "8k", 0.25, 0.25, 0.3354], ["F", "8l", 0.0882, 0.6675, 0], ["F", "8l", 0.1682, 0.9168, 0], ["F", "16m", 0.0622, 0.1117, 0.1142], ["F", "16m", 0.1103, 0.4363, 0.114]], "relaxed_in": "r²SCAN+U (U = 1 eV on V)", "starting_structure": "a calculated one from the Materials Project"}, "ground_state": {"method": "r²SCAN+U", "program": "dft", "energy_above_hull_meV_per_atom": 0, "magnetic_order": "antiferromagnetic", "kind_of_order_is_decided_in_this_method": false}, "notes_on_the_results": {"notes": ["It is an altermagnet, of d-wave type. No translation or inversion takes one spin's atoms to the other's, but a twofold rotation does. So the two spins' bands are split, with a sign that changes across two surfaces through Γ. Of the orders that were searched, the best that isn't an altermagnet lies within 0.5 meV per V of it, which is too close to rank. That compares the best order of each sort on the structure and k-points of the search's rougher runs, and so leaves out what each gains by relaxing. The two oppose about the same shares of the near pairs of spins, so a list of orders by those shares may show them as one. An order that alternates from cell to cell is no altermagnet. For each of the 5 distinct ways to double the cell, the one that is most like this order was also run, with no atom moved from this order's own relaxed structure. The lowest of those, which alternates across the (001) planes, lies within 0.5 meV per V of it, which is too close to rank. The energy that is given for the best other order counts the lowest of the doubled cells too.", "The splittings leave out spin–orbit coupling, and are between each band and the same band of the other spin at its k-point. A mean splitting is over a mesh of 251 k-points that is skewed to keep off the planes where symmetry allows no splitting. The largest splitting found in the top 1 eV of the filled states is 0.12 eV, between −0.58 and −0.46 eV from the valence top, at the zone-boundary point k = (0.5, 0.5, 0). Bands are paired in order of energy, which understates a splitting where they cross. Here k is in the reciprocal axes of the conventional cell.", "Its class and wave type belong to the distorted crystal, and can be others in space group P4/mnc, with which the relaxation began.", "The remaining notes are on the crystal's structure and ground state.", "The crystal's relaxation began in space group P4/mnc with 44 atoms in the primitive cell, and didn't keep that symmetry.", "The magnetic order is undecided, since the lowest states are too close to rank with confidence."]}, "run_times": {"this_property": ["r²SCAN+U single point with band energies (44 atoms, 72 k-points, bands at 125 k-points, spin-polarised): 2.5 min on 16 vCPUs (AMD EPYC).", "r²SCAN+U single point, 6 runs (spin-polarised): from 31 s (44 atoms, 32 k-points) to 3.7 min (88 atoms, 16 k-points) on 16 vCPUs (AMD EPYC), summing to 14 min.", "Together these used 4.3 vCPU-hours."]}}